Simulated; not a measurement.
{"formula": "Ca2NiIr3As4", "space_group": "P-4m2", "property": "orbital make-up of the electronic states", "method": {"name": "r²SCAN, with Löwdin's projections of the states", "program": "our DFT code", "known_error": "In our tests on 61 crystals, our DFT code and VASP agreed within 0.05 eV on a centre and 1 point on a share nine times in ten, but another choice of orbitals often changes a share by 10 to 60% of itself, and typically moves a centre by 0.1 eV, or by 0.3 for an early metal's d and 0.7 for a metal's p."}, "notes": ["Our DFT code projects the states on free atoms' orbitals, made orthogonal by Löwdin's method, and our own script averages over energy, so counts and shares are approximate.", "A shell's centre is the mean energy of the middle 80% of its filled states, over all its element's atoms, and its marks are the means around their 10% and 90% points. Its count includes its share of the bonds, so a formally empty shell has one too.", "Energies are from the Fermi level, and states are counted down to −12 eV, or −17 for As 4s and As 4p. A shell may have gaps between its marks, so its centre is a mean and needn't be a level. Weight in a distant band can pull a mark far out, and the centre too.", "Densities of states are of both spins, and are converged to about 5%, except beside narrow peaks and in dips. Those at the Fermi level are averaged over about 0.1 eV, so beside a steep edge they take in its tail.", "The rest of the states lies in shells that aren't named, such as most elements' outer s, or in no orbital, as between the atoms. Most metals' empty p shells aren't projected on, so their neighbours' counts and shares take in part of that weight.", "The empty d shell of Ca is projected on for the shares, and not for the counts.", "The d shell of Ca is wide enough to take in part of the neighbours' states, so its weight at the Fermi level can be too high.", "These states are calculated without spin–orbit coupling, which would split Ir 5d."], "structure": {"cell": {"a": 4.289, "c": 9.71}, "sites": [["Ca", "2g", 0, 0.5, 0.2532], ["Ni", "1a", 0, 0, 0], ["Ir", "1b", 0.5, 0.5, 0], ["Ir", "2g", 0, 0.5, 0.6202], ["As", "1c", 0.5, 0.5, 0.5], ["As", "1d", 0, 0, 0.5], ["As", "2g", 0, 0.5, 0.8714]], "relaxed_in": "r²SCAN", "starting_structure": "a calculated one from the Alexandria database"}, "values": {"filled_shells": {"Ni 3d": {"electrons_per_atom": 8.9, "centre_eV": -1.87, "lower_mark_eV": -3.3, "upper_mark_eV": -0.7}, "Ir 5d": {"electrons_per_atom": 8.0, "centre_eV": -3.25, "lower_mark_eV": -5.8, "upper_mark_eV": -1.1}, "As 4s": {"electrons_per_atom": 1.6, "centre_eV": -12.27, "lower_mark_eV": -13.6, "upper_mark_eV": -6.9}, "As 4p": {"electrons_per_atom": 3.7, "centre_eV": -4.69, "lower_mark_eV": -6.9, "upper_mark_eV": -1.0}}, "states_at_the_fermi_level_per_eV_per_atom": 0.43, "mean_states_per_eV_per_atom_in_ranges_from_the_fermi_level": {"−1.5 to 0 eV": 0.61, "−0.3 to 0 eV": 0.51, "0 to 0.3 eV": 0.54, "0 to 1.5 eV": 0.38}, "shares_at_the_fermi_level_percent": {"Ir 5d": 34, "As 4p": 28, "Ni 3d": 17, "Ca 3d": 12, "As 4s": 2, "the rest": 7}, "states_at_the_fermi_level_per_eV_per_atom_of_its_element": {"Ca 3d": 0.25, "Ni 3d": 0.72, "Ir 5d": 0.48, "As 4s": 0.026, "As 4p": 0.3}}, "ground_state": {"method": "r²SCAN", "program": "our DFT code", "energy_above_hull_meV_per_atom": 93, "magnetic_order": "none"}, "notes_on_the_results": {"notes": ["Within 1.5 eV of the Fermi level the density of states, per eV and atom and averaged over about 0.1 eV, is highest (0.98) at the lower end of that range. Within 1.5 eV of the Fermi level it is lowest (0.20) at +1.30 eV."]}, "run_times": {"this_property": ["Our DFT code, r²SCAN single point with density of states, 2 runs (10 atoms, 256 k-points, 1,575-point k-mesh for the density of states): 29 to 31 s each on 16 vCPUs (Intel Xeon).", "Of these, the runs added for the analysis of the shells (methods run: r²SCAN) used 8.3 vCPU-minutes.", "Of these, the runs added for the analysis of the Fermi level (methods run: r²SCAN) used 7.7 vCPU-minutes.", "A calculation may also rest on runs that weren't added for it."]}}